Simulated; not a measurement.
{"formula": "CaMg3Rh4", "space_group": "P4/mmm", "property": "relaxed structure and formation energy", "method": {"name": "r²SCAN", "program": "dft", "known_error": "On alloys and other crystals with few anions or none in our tests, it missed measured formation enthalpies by 0.05 eV per atom and volumes by 1.5% on average. Its competing phases and elements may have used any of our builds. Put on one zero, their energies agreed within 0.13 meV per atom in nine of ten, but about one magnetic run in fifty ended in another state."}, "notes": ["A learned potential took the relaxation's first steps, and DFT finished it. No distortion of lower symmetry was looked for, except any that an order of spins or orbitals brings, so the crystal may be unstable against one.", "The hull is built from a list of measured and predicted phases of these elements, in the same method. Most of those were relaxed by a learned potential and then loosely by DFT, which in a few left the potential's cell as it was.", "In our tests the cohesive energies of 22 transition metals missed by 0.4 eV per atom on average, and a compound carries its elements' errors in proportion.", "The states at the Fermi level are averaged over about 0.1 eV.", "A label such as Mg1 counts that element's sites, in the structure's order.", "The formation energy is relative to fcc Ca, hcp Mg and fcc Rh.", "Our list of phases has no other structure of this formula, so none was compared."], "values": {"formation_energy_eV_per_atom": -0.374, "energy_above_hull_meV_per_atom": 82, "cohesive_energy_eV_per_atom": 4.0, "band_gap_eV": 0.0, "states_at_fermi_level_per_eV_per_atom": 0.49, "unenhanced_sommerfeld_coefficient_mJ_per_K2_per_mol_of_atoms": 1.15, "density_g_per_cm3": 6.85, "volume_Å3_per_atom": 15.9, "magnetic_order": "none", "dimensions_of_bonding": 3, "is_polar": false, "nearest_neighbours_Å": {"Mg–Rh": 2.69, "Ca–Rh": 2.8}, "neighbours": {"Ca": "8 Rh at 2.80 Å and 6 Mg (4 at 3.16 and 2 at 3.18 Å)", "Mg1": "8 Rh at 2.69 Å, 4 Mg at 3.16 Å and 2 Ca at 3.18 Å", "Mg2": "8 Rh at 2.80 Å, 4 Ca at 3.16 Å and 2 Mg at 3.18 Å", "Mg3": "8 Rh at 2.69 Å and 6 Mg (4 at 3.16 and 2 at 3.18 Å)", "Rh": "6 Mg (4 at 2.69 and 2 at 2.80 Å), 2 Ca at 2.80 Å and 5 Rh (1 at 2.99 and 4 at 3.16 Å)"}, "lowest_mixture_of_other_formulas": [{"formula": "MgRh", "space_group": "Pm-3m", "share_of_atoms": 0.667, "formation_energy_eV_per_atom": -0.467, "structure_is_from": "the Materials Project"}, {"formula": "Ca2MgRh2", "space_group": "Immm", "share_of_atoms": 0.208, "formation_energy_eV_per_atom": -0.423, "structure_is_from": "OQMD"}, {"formula": "CaRh2", "space_group": "P6_3/mmc", "share_of_atoms": 0.125, "formation_energy_eV_per_atom": -0.448, "structure_is_by_analogy": true}], "energy_above_that_mixture_meV_per_atom": 82}, "structure": {"cell": {"a": 4.473, "c": 6.358}, "sites": [["Ca", "1a", 0, 0, 0], ["Mg", "1b", 0, 0, 0.5], ["Mg", "1c", 0.5, 0.5, 0], ["Mg", "1d", 0.5, 0.5, 0.5], ["Rh", "4i", 0, 0.5, 0.2653]], "relaxed_in": "r²SCAN", "before_relaxation": {"source": "a calculated one from the Alexandria database", "space_group": "P4/mmm", "cell": {"a": 4.495, "c": 6.469}, "sites": [["Ca", "1a", 0, 0, 0], ["Mg", "1b", 0, 0, 0.5], ["Mg", "1c", 0.5, 0.5, 0], ["Mg", "1d", 0.5, 0.5, 0.5], ["Rh", "4i", 0, 0.5, 0.266]]}}, "notes_on_the_results": {"notes": ["No lower state came from starting with parallel or opposed spins."]}, "run_times": {"relaxation_and_ground_state": ["The learned potential PET-MAD, first guess at the structure, which DFT may not use (8 atoms): 11 s on 4 vCPUs (Intel Xeon).", "r²SCAN single point, 11 runs: from 10 s (8 atoms, 72 k-points, spin-polarised) to 37 s (8 atoms, 256 k-points, spin-polarised, light settings) on 4 vCPUs (Intel Xeon), summing to 4.2 min.", "r²SCAN relaxation (8 atoms, 294 k-points, 5 steps): 35 s on 4 vCPUs (Intel Xeon).", "r²SCAN single point with band energies (8 atoms, 384 k-points, bands at 186 k-points): 19 s on 4 vCPUs (Intel Xeon).", "Together these used 21 vCPU-minutes."]}}